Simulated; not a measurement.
{"formula": "LiBaLaBr6", "space_group": "P-31c", "property": "Bader charges", "method": {"name": "r²SCAN+rVV10, with Bader's analysis of the density", "program": "our DFT code", "known_error": "In our tests on over 100 crystals, our DFT code's and VASP's mean charges of an element differed by 0.01 e in the median, and by about 0.3 e at most, in perchlorates, where our DFT code's match a calculation with all the electrons."}, "notes": ["A Bader charge is not an oxidation state: in a salt it's usually smaller, and in an alloy it also counts how the atoms share the space.", "Our own script averages the atoms' charges, and gives any maximum of the density on a bond between two like atoms of a non-metal or metalloid to those atoms.", "The remaining notes are on the crystal's structure and ground state.", "The gap of a halide in r²SCAN+rVV10 is typically 25 to 35% too narrow, by our tests."], "structure": {"cell": {"a": 7.294, "c": 13.772}, "sites": [["Li", "2c", "1/3", "2/3", 0.25], ["Ba", "2b", 0, 0, 0], ["La", "2d", "2/3", "1/3", 0.25], ["Br", "12i", 0.0193, 0.3723, 0.1316]], "relaxed_in": "r²SCAN+rVV10", "starting_structure": "a calculated one from the Alexandria database"}, "values": {"mean_charges_e": {"Li": 0.92, "Ba": 1.6, "La": 2.03, "Br": -0.76}, "mean_basin_volumes_Å3": {"Li": 4.0, "Ba": 28.9, "La": 21.7, "Br": 43.0}}, "ground_state": {"method": "r²SCAN+rVV10", "program": "our DFT code", "energy_above_hull_meV_per_atom": 90, "magnetic_order": "none"}, "run_times": {"this_property": ["Our DFT code, r²SCAN+rVV10 single point with Bader charges (18 atoms, 75 k-points): 13 s on 16 vCPUs (Intel Xeon)."]}}